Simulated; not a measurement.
{"formula": "Ba2Bi2Se5", "space_group": "Ima2", "property": "Bader charges", "method": {"name": "r²SCAN+rVV10, with Bader's analysis of the density", "program": "our DFT code", "known_error": "In our tests on over 100 crystals, our DFT code's and VASP's mean charges of an element differed by 0.01 e in the median, and by about 0.3 e at most, in perchlorates, where our DFT code's match a calculation with all the electrons."}, "notes": ["Sites are numbered by element in the order of the structure's list, and are given only where an element's atoms differ by 0.05 e or more.", "A Bader charge is not an oxidation state: in a salt it's usually smaller, and in an alloy it also counts how the atoms share the space.", "Our own script averages the atoms' charges, and gives any maximum of the density on a bond between two like atoms of a non-metal or metalloid to those atoms.", "The values leave out spin–orbit coupling.", "The remaining notes are on the crystal's structure and ground state.", "The ground state's two gaps alone don't show whether spin–orbit coupling has inverted the bands.", "Without spin–orbit coupling, the gap in r²SCAN+rVV10 of a compound of Pb, Bi or Po can be far wider than the real one, as it is in PbTe and Bi₂Te₃.", "With spin–orbit coupling a gap in r²SCAN+rVV10 is usually too narrow, unless the bands are inverted, so it needn't be nearer the real one than the gap without."], "values": {"mean_charges_e": {"Ba": 1.48, "Bi": 1.09, "Se": -1.02}, "charges_of_unlike_sites_e": {"Bi1": 1.15, "Bi2": 1.02, "Se1": -0.98, "Se2": -1.1, "Se3": -0.97}, "mean_basin_volumes_Å3": {"Ba": 29.0, "Bi": 28.0, "Se": 39.4}}, "structure": {"cell": {"a": 19.391, "b": 8.002, "c": 8.027}, "sites": [["Ba", "8c", 0.1033, 0.0218, 0], ["Bi", "4a", 0, 0, 0.4725], ["Bi", "4b", 0.25, 0.538, 0.0653], ["Se", "4b", 0.25, 0.6537, 0.4416], ["Se", "8c", 0.0217, 0.7356, 0.2282], ["Se", "8c", 0.1444, 0.1016, 0.3911]], "relaxed_in": "r²SCAN+rVV10", "starting_structure": "a calculated one from the Alexandria database"}, "ground_state": {"method": "r²SCAN+rVV10", "program": "our DFT code", "energy_above_hull_meV_per_atom": 121, "magnetic_order": "none"}, "run_times": {"this_property": ["Our DFT code, r²SCAN+rVV10 single point with Bader charges (18 atoms, 64 k-points): 35 s on 16 vCPUs (AMD EPYC)."]}}